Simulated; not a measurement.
{"formula": "BaGeSi3O9", "space_group": "P-6c2", "property": "effective masses", "method": {"name": "r²SCAN without spin–orbit coupling or phonons, as the bare bands' conductivity masses, averaged over each edge's carriers at 300 K", "program": "The DFT code and BoltzTraP2 26.3.1", "known_error": "In our tests against HSE06 with spin–orbit coupling, r²SCAN's mean masses were 8% off for the electrons of 12 semiconductors and 13% off for the holes of nine, which were mostly too light."}, "notes": ["A carrier's mass is the harmonic mean over directions.", "The distance to the next band is the least at one k-point, among the states within 0.1 eV of the edge.", "The remaining notes are on the crystal's structure and ground state.", "The gap in r²SCAN is typically 20 to 30% too narrow, by our tests."], "values": {"electron_mass_mₑ": 0.55, "electron_masses_by_direction_mₑ": {"in the ab plane": 0.64, "along c": 0.43}, "electron_density_of_states_mass_mₑ": 0.55, "effective_density_of_conduction_states_at_300_K_per_cm3": 1e+19, "conduction_bottom_at": "Γ", "distance_to_the_next_conduction_band_eV": 1.28, "hole_mass_mₑ": 2.9, "hole_masses_by_direction_mₑ": {"in the ab plane": 6.2, "along c": 1.4}, "hole_density_of_states_mass_mₑ": 6.9, "effective_density_of_valence_states_at_300_K_per_cm3": 4.5e+20, "valence_top_at": "M", "distance_to_the_next_valence_band_eV": 0.12}, "structure": {"cell": {"a": 6.599, "c": 9.572}, "sites": [["Ba", "2a", 0, 0, 0], ["Ge", "2c", "1/3", "2/3", 0], ["Si", "6k", 0.4529, 0.039, 0.25], ["O", "6k", 0.4075, 0.2635, 0.25], ["O", "12l", 0.1013, 0.4281, 0.1097]], "relaxed_in": "r²SCAN", "starting_structure": "a calculated one from the Materials Cloud three-dimensional crystals database, as copied in the data set Massive Atomic Diversity"}, "ground_state": {"method": "r²SCAN", "program": "dft", "energy_above_hull_meV_per_atom": 0, "magnetic_order": "none"}, "run_times": {"this_property": ["r²SCAN single point with band energies, 5 runs (28 atoms, 48 k-points): from 8 s (bands at 24 k-points) to 62 s (bands at 320 k-points) on 16 vCPUs (AMD EPYC), summing to 3.2 min.", "BoltzTraP2, band interpolation and Boltzmann transport (28 atoms, 6 bands, 279 irreducible k-points): 6 s on 4 vCPUs (AMD EPYC).", "Together these used 52 vCPU-minutes."]}}